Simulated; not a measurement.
{"formula": "La2Zn4In3Ga", "space_group": "P-4m2", "property": "electric field gradients and quadrupole couplings", "method": {"name": "r²SCAN", "program": "dft", "known_error": "In our tests on 74 crystals, 83 quadrupole couplings of various elements lay typically 10% from the measured ones, and within 25% four times in five, though small ones can be far off."}, "notes": ["The gradients are for atoms at rest. Vzz is the tensor's principal value of largest size. A coupling is the size of eQVzz/h, for the isotope's tabulated quadrupole moment Q (Stone, IAEA, INDC(NDS)-0833, 2021). A site's number counts its element's sites in the structure's order.", "Spin–orbit coupling is left out, which can move the gradients at and beside In. In our tests it moved some heavy elements' by next to nothing, and Bi's in Bi₂Se₃ by over half."], "caution": "Some of these results are doubtful; see the notes after them.", "values": {"sites": {"La": {"Vzz_1e21_V_per_m2": 5.32, "asymmetry": 0.13, "isotope": "139La", "quadrupole_coupling_size_MHz": 26.5, "highest_NQR_line_MHz": 5.67}, "Zn1": {"Vzz_1e21_V_per_m2": -3.05, "asymmetry": 0.0, "isotope": "67Zn", "quadrupole_coupling_size_MHz": 9.0, "highest_NQR_line_MHz": 2.7}, "Zn2": {"Vzz_1e21_V_per_m2": -3.16, "asymmetry": 0.0, "isotope": "67Zn", "quadrupole_coupling_size_MHz": 9.32, "highest_NQR_line_MHz": 2.8}, "Zn3": {"Vzz_1e21_V_per_m2": 0.56, "asymmetry": 0.96, "isotope": "67Zn", "quadrupole_coupling_size_MHz": 1.65, "highest_NQR_line_MHz": 0.44}, "In1": {"Vzz_1e21_V_per_m2": -13.0, "asymmetry": 0.0, "isotope": "115In", "quadrupole_coupling_size_MHz": 242, "highest_NQR_line_MHz": 40.3}, "In2": {"Vzz_1e21_V_per_m2": 0.8, "asymmetry": 0.1, "isotope": "115In", "quadrupole_coupling_size_MHz": 14.9, "highest_NQR_line_MHz": 2.47}, "Ga": {"Vzz_1e21_V_per_m2": -6.56, "asymmetry": 0.0, "Vzz_axis": "along c", "isotope": "69Ga", "quadrupole_coupling_size_MHz": 27.1, "highest_NQR_line_MHz": 13.6}}}, "structure": {"cell": {"a": 4.456, "c": 11.13}, "sites": [["La", "2g", 0, 0.5, 0.2537], ["Zn", "1a", 0, 0, 0], ["Zn", "1b", 0.5, 0.5, 0], ["Zn", "2g", 0, 0.5, 0.6319], ["In", "1c", 0.5, 0.5, 0.5], ["In", "2g", 0, 0.5, 0.8653], ["Ga", "1d", 0, 0, 0.5]], "relaxed_in": "r²SCAN", "starting_structure": "a calculated one from the Alexandria database"}, "ground_state": {"method": "r²SCAN", "program": "dft", "energy_above_hull_meV_per_atom": 54, "magnetic_order": "none"}, "notes_on_the_results": {"notes": ["By Löwdin's projections, Ga's p orbital along the axis of Vzz holds 1.04 electrons, and the two across it 0.79 each on average. These counts move charge from anions to cations, so they compare only between sites with like neighbours, and to about 0.03 electron. In our tests such counts followed large changes of a gradient, but not always those of about 10%.", "At La, Zn1, Zn2, Zn3, In1 and In2, a coarser mesh of k-points may change the gradient by up to a quarter, or by 0.04 × 10²¹ V/m² where it is small.", "Where the asymmetry is near 1, Vzz's sign and axis say little."]}, "run_times": {"this_property": ["r²SCAN single point with electric field gradients (10 atoms, 1,690 k-points): 31 s on 16 vCPUs (AMD EPYC).", "r²SCAN single point with electric field gradients (10 atoms, 784 k-points): 70 s on 4 vCPUs (AMD EPYC).", "r²SCAN single point (10 atoms, 384 k-points): 36 s on 4 vCPUs (AMD EPYC).", "Together these used 15 vCPU-minutes."]}}